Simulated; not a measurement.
{"formula": "Mg2AgSn", "space_group": "P4/mmm", "property": "optical response and colour of a metal", "method": {"name": "r²SCAN", "program": "dft", "known_error": "In our tests on 21 metals, its reflectance near 633 nm missed the measured one by 4 percentage points in the median, but by 19 to 28 in copper, TiN and AuAl₂, and in an earlier test by 38 in VN."}, "notes": ["The spectrum is that of independent particles, without local fields or spin–orbit coupling. The free electrons' damping isn't calculated, but taken as 0.1 eV. The transitions between bands are smeared by 0.1 eV, and their lifetimes, which would smooth peaks and dips, are left out.", "A reflectance is a flat surface's at normal incidence, and the colour is that of its mirror reflection in daylight. They and ε are means over polarisations. The film is free-standing and has that mean ε, and the sunlight is AM1.5G. The sphere is far smaller than the wavelength, and a value for a range is a mean over photon energy. The dip is the lowest clear local minimum from 390 to 750 nm, and its place is only rough.", "r²SCAN puts the filled d bands of Ag too high, so any transitions from them begin too low, in a true metal by some tenths of an eV.", "The lowest plasmon is taken as the first energy at which ε₁ rises through zero with an ε₂ under 2, or under 5 if that zero is sharp. The strongest peak of energy loss can lie far higher. Over 8 eV ε₁ often grazes zero, so the plasmon can be many eV wide, and another zero could have counted. Its energy hasn't been tested against measurement."], "values": {"unscreened_plasma_energy_of_free_electrons_eV": 7.43, "polarisation_of_plasmon_and_onset": "none, as they are those of the mean ε", "lowest_plasmon_eV": 12.36, "interband_onset_eV": null, "reflectance_percent": {"450 nm": 70, "550 nm": 67, "633 nm": 61, "650 nm": 62}, "permittivity_at_633_nm": {"ε1": -7.3, "ε2": 25}, "dip_in_reflectance": {"wavelength_nm": 620, "reflectance_percent": 60}, "interband_ε2": {"0.5 eV": 5.9, "0.75 eV": 8.4, "1 eV": 27, "1.25 eV": 20, "1.5 eV": 21, "2 eV": 25, "3 eV": 14, "5 eV": 2.9}, "plasmonic_quality_−ε1/ε2_at_633_nm": 0.29, "colour_CIELAB": {"L*": 85, "a*": -3, "b*": -4, "C*": 5}, "sunlight_absorbed_by_an_opaque_piece_percent": 28, "daylight_through_a_10_nm_film_percent": 15, "width_of_hyperbolic_range_eV": 0.0, "absorption_of_a_small_sphere_in_water_um2_per_um3": {"400 to 700 nm": 10, "700 to 1350 nm": 4.5}, "mean_interband_ε2_from_800_to_2500_nm": 17}, "structure": {"cell": {"a": 4.404, "c": 4.21}, "sites": [["Mg", "2e", 0, 0.5, 0.5], ["Ag", "1a", 0, 0, 0], ["Sn", "1c", 0.5, 0.5, 0]], "relaxed_in": "r²SCAN", "starting_structure": "a calculated one from the Alexandria database"}, "ground_state": {"method": "r²SCAN", "program": "dft", "energy_above_hull_meV_per_atom": 71, "magnetic_order": "none"}, "notes_on_the_results": {"notes": ["With the transitions between bands, the lowest plasmon lies at 12.36 eV, where the mean ε₁ rises through zero and ε₂, with the free electrons' part, is 0.59.", "Up to 8 eV, the mean ε₂ of the transitions between bands has local peaks of 27 at 1.0 eV and 28 at 2.2 eV. It is already over 1 at 0.3 eV, the lowest energy that is looked at, so no onset is given. A clear window, in which it stays under 1 just above the plasmon, is looked for only where the plasmon lies under 5 eV.", "At 633 nm, by axis, ε is −11 + 32i across c and −0.76 + 13i along c. Depending on the polarisation, it reflects 67% across c and 47% along c, a contrast of 20 points.", "Between 0.5 and 5 eV, a small sphere of it in water absorbs with its most prominent peak at 1.91 eV, where its cross-section for each volume is 9.8 μm² per μm³ and ε is −3.2 + 12i for the polarisation that absorbs most. By 5 eV that cross-section has risen further, to 139. The sphere's plasmon needs ε₁ near −3.5 and a small ε₂.", "From 1.51 eV to 1.70 eV, ε₁ is negative for one polarisation and positive for another, and that is the widest of several such stretches. But to count as hyperbolic it has to be larger in size than ε₂ in both, and no such range is 0.05 eV wide. Within that stretch it comes nearest at 1.60 eV, where ε is 2.5 + 30i across c and −18 + 16i along c."]}, "run_times": {"this_property": ["r²SCAN single point with independent-particle optics (4 atoms, 686 k-points, 55 bands, k·p interpolation between the k-points): 51 s on 4 vCPUs (Intel Xeon)."]}}